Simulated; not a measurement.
{"formula": "VB2", "space_group": "P6/mmm", "property": "relaxed structure and ground state", "method": {"name": "rVV10", "program": "VASP 6.6.1", "in_general": "The crystal is relaxed with density functional theory in VASP, a plane-wave PAW code, using rVV10, a nonlocal van der Waals functional, with spin. DFT starts from a learned potential's guess (PET-MAD or PET-OMat) where that lies near the starting structure, and from the starting structure too where the guess goes far. A few collinear magnetic orders are tried wherever a moment survives, and the relaxation keeps the starting symmetry unless such an order lowers it. All this is at 0 K, for perfectly ordered crystals, without zero-point energy, spin–orbit coupling or a Hubbard U. VASP gives the energies, forces and stresses, and our own optimiser moves the atoms and the cell, with the stress corrected for the finite cutoff."}, "structure": {"cell": {"a": 2.997, "c": 3.041}, "sites": [["V", "1a", 0, 0, 0], ["B", "2d", "1/3", "2/3", 0.5]], "relaxed_in": "rVV10", "starting_structure": "a measured one from the Crystallography Open Database", "before_relaxation": {"space_group": "P6/mmm", "cell": {"a": 2.998, "c": 3.056}, "sites": [["V", "1a", 0, 0, 0], ["B", "2d", "1/3", "2/3", 0.5]]}}, "values": {"volume_Å3_per_atom": 7.88, "density_g_per_cm3": 5.09, "formation_energy_eV_per_atom": -0.672, "band_gap_eV": 0.0, "magnetic_order": "none"}, "measured": ["Measured at 295 K: a = 2.998 Å and c = 3.056 Å (Terlan et al., Acta Crystallographica B, 2015; COD 2107290). The relaxed volume is 0.6% smaller."], "notes_on_the_results": {"notes": ["Relaxed VB₂: space group P6/mmm, 3 atoms in the primitive cell, 7.88 Å³ per atom, 5.09 g/cm³", "Neighbours: V has 12 B at 2.30 Å and 8 V (6 at 3.00 and 2 at 3.04 Å). B has 3 B at 1.73 Å and 6 V at 2.30 Å.", "Formation energy: −0.672 eV per atom, from bcc V (space group Im-3m) and α-rhombohedral B (space group R-3m).", "Magnetism: no moments. No lower state came from starting with parallel or opposed spins.", "Band gap (rVV10): none, so it is a metal. The density of states at the Fermi level, averaged over about 0.1 eV, is 0.43 per eV per atom."]}, "run_times": {"this_calculation": ["VASP, rVV10 single point, 11 runs (light settings): from 11 s (3 atoms, 1,188 k-points) to 42 s (6 atoms, 648 k-points, spin-polarised) on 16 vCPUs, summing to 3.6 min.", "The learned potential PET-OMat, finite-difference Hessian to precondition DFT's relaxation, 2 runs (3 atoms): 9 to 10 s each on 4 vCPUs (AMD EPYC).", "VASP, rVV10 relaxation, 2 runs (3 atoms, 3 steps): 49 s (10×10×10 k-mesh) and 86 s (5,400 k-points) on 16 vCPUs (AMD EPYC).", "VASP, rVV10 single point with band energies (3 atoms, 13×13×13 k-mesh, bands at 340 k-points): 26 s on 16 vCPUs (AMD EPYC).", "Together these used 1.7 vCPU-hours."]}}